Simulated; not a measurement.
{"formula": "Zr3Au", "space_group": "Pm-3n", "property": "optical response and colour of a metal", "method": {"name": "r²SCAN", "program": "dft", "known_error": "In our tests on 21 metals, its reflectance near 633 nm missed the measured one by 4 percentage points in the median, but by 19 to 28 in copper, TiN and AuAl₂, and in an earlier test by 38 in VN."}, "notes": ["The spectrum is that of independent particles, without local fields or spin–orbit coupling. The free electrons' damping isn't calculated, but taken as 0.1 eV. The transitions between bands are smeared by 0.1 eV, and their lifetimes, which would smooth peaks and dips, are left out.", "A reflectance is a flat surface's at normal incidence, and the colour is that of its mirror reflection in daylight. They and ε are means over polarisations. The film is free-standing and has that mean ε, and the sunlight is AM1.5G. The sphere is far smaller than the wavelength, and a value for a range is a mean over photon energy.", "r²SCAN puts the filled d bands of Au too high, so any transitions from them begin too low, in a true metal by some tenths of an eV.", "The lowest plasmon is taken as the first energy at which ε₁ rises through zero with an ε₂ under 2, or under 5 if that zero is sharp. The strongest peak of energy loss can lie far higher. Over 8 eV ε₁ often grazes zero, so the plasmon can be many eV wide, and another zero could have counted. Its energy hasn't been tested against measurement."], "values": {"unscreened_plasma_energy_of_free_electrons_eV": 3.74, "lowest_plasmon_eV": 15.71, "interband_onset_eV": null, "reflectance_percent": {"450 nm": 59, "550 nm": 70, "633 nm": 71, "650 nm": 72}, "permittivity_at_633_nm": {"ε1": -16, "ε2": 25}, "interband_ε2": {"0.5 eV": 68, "0.75 eV": 47, "1 eV": 59, "1.25 eV": 44, "1.5 eV": 43, "2 eV": 24, "3 eV": 11, "5 eV": 7.3}, "plasmonic_quality_−ε1/ε2_at_633_nm": 0.64, "colour_CIELAB": {"L*": 86, "a*": -1, "b*": 7, "C*": 7}, "sunlight_absorbed_by_an_opaque_piece_percent": 33, "daylight_through_a_10_nm_film_percent": 20, "absorption_of_a_small_sphere_in_water_um2_per_um3": {"400 to 700 nm": 15, "700 to 1350 nm": 3.1}, "mean_interband_ε2_from_800_to_2500_nm": 50}, "structure": {"cell": {"a": 5.508}, "sites": [["Zr", "6c", 0.25, 0, 0.5], ["Au", "2a", 0, 0, 0]], "relaxed_in": "r²SCAN", "starting_structure": "a measured one from the Crystallography Open Database"}, "ground_state": {"method": "r²SCAN", "program": "dft", "energy_above_hull_meV_per_atom": 0, "magnetic_order": "none"}, "notes_on_the_results": {"notes": ["The mean ε₁ first rises through zero at 0.72 eV, but with an ε₂ of 51 that is too damped to count as a plasmon. The lowest zero that is sharp, or has little loss, is the plasmon at 15.71 eV.", "Up to 8 eV, the mean ε₂ of the transitions between bands has a local peak of 11 at 6.0 eV. It is already over 1 at 0.3 eV, the lowest energy that is looked at, so no onset is given. A clear window, in which it stays under 1 just above the plasmon, is looked for only where the plasmon lies under 5 eV.", "Between 0.5 and 5 eV, a small sphere of it in water absorbs with its most prominent peak at 3.84 eV, where its cross-section for each volume is 59 μm² per μm³ and ε is −1.4 + 6.2i. The sphere's plasmon needs ε₁ near −3.5 and a small ε₂."]}, "run_times": {"this_property": ["r²SCAN single point with independent-particle optics (8 atoms, 500 k-points, 78 empty bands): 1.9 min on 4 vCPUs (AMD EPYC)."]}}